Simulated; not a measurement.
{"formula": "Ca2Rh", "space_group": "C2/m", "property": "plasma frequency and Fermi velocity", "method": {"name": "r²SCAN", "program": "The DFT code and BoltzTraP2 26.3.1", "known_error": "In our tests on 28 metals, its plasma frequencies missed the measured ones by 13% in the median and were mostly too high, most of all in the magnets Fe and FeSn, at 1.7 and 2.6 times the measured."}, "notes": ["BoltzTraP2 interpolated the bands from 352 irreducible k-points. The sums over the Fermi surface are at 300 K, without spin–orbit coupling. The plasma frequency is Drude's, unscreened. All electrons are taken to have one mean free path λ, which isn't calculated. Correlations that make electrons heavier are left out."], "caution": "The crystal's structure or ground state is in some doubt; see the notes after the results.", "values": {"plasma_frequency_eV": 3.35, "rms_fermi_velocity_1e5_m_per_s": 4.97, "resistivity_times_mean_free_path_1e-16_ohm_m2": 22.4, "lowest_plasma_frequency_eV": 2.54, "highest_plasma_frequency_eV": 4.23, "resistivity_times_mean_free_path_along_best_axis_1e-16_ohm_m2": 14.5, "resistivity_times_mean_free_path_along_worst_axis_1e-16_ohm_m2": 37.1}, "structure": {"cell": {"a": 11.168, "b": 4.238, "c": 8.107, "beta": 123.29}, "sites": [["Ca", "4i", 0.0841, 0, 0.3748], ["Ca", "4i", 0.3103, 0, 0.9045], ["Rh", "4i", 0.3712, 0, 0.3352]], "relaxed_in": "r²SCAN", "starting_structure": "a calculated one from the Alexandria database"}, "ground_state": {"method": "r²SCAN", "program": "dft", "energy_above_hull_meV_per_atom": 35, "magnetic_order": "none"}, "notes_on_the_results": {"notes": ["The plasma frequency is 4.23 eV normal to the bc plane, 3.05 along c and 2.54 along b, with a root mean square of 3.35. On their own k-mesh, these sums have 0.46 states per eV and atom at the Fermi level.", "The resistivity times λ is 14.5 × 10⁻¹⁶ Ω m² normal to the bc plane, 26.3 along c and 37.1 along b, with a harmonic mean of 22.4.", "The remaining notes are on the crystal's structure and ground state.", "Another structure of this formula, one from Alexandria in space group I4/mcm, lies 18 meV per atom below the crystal."]}, "run_times": {"this_property": ["r²SCAN single point with band energies (6 atoms, 288 k-points, bands at 128 k-points): 15 s on 4 vCPUs (AMD EPYC).", "r²SCAN single point with band energies, 2 runs (6 atoms, 288 k-points): 9 s (bands at 352 k-points) and 9 s (bands at 320 k-points) on 16 vCPUs (AMD EPYC).", "BoltzTraP2, band interpolation and Boltzmann transport, 2 runs (6 atoms, 4 bands): 3 s (128 irreducible k-points) and 4 s (352 irreducible k-points) on 4 vCPUs (AMD EPYC).", "Together these used 6.3 vCPU-minutes."]}}